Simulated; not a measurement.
{"step": "Co(EtCp)2* → Co(EtCp)* + (EtCp)*", "abbreviations": {"EtCp": "ethylcyclopentadienyl, C7H9"}, "face": "Co(0001)", "about": "Part of a network of reactions for the thermal atomic layer deposition of Co on itself. The slab was cut from the crystal at rev-vdW-DF2's lattice (a = 2.478, c = 4.003 Å), and is 6.0 Å thick, with its lowest 50% of atoms held. It's a magnet in rev-vdW-DF2, with up to 1.7 μB on an atom, and the learned potentials that proposed its structures take no spin. In rev-vdW-DF2's tests of this slab with Cl, CO and an adatom, a finer k-mesh than the energies' moved an energy of adsorption by up to 0.02 eV (1.2%), a wider cell (where the site was the same) by 0.01 eV (0.7%), and more held layers by 0.02 eV (0.9%), where the percentages are of those energies' mean size. r²SCAN+rVV10 makes the clean slab a stronger magnet than rev-vdW-DF2 does (1.80 μB an atom against 1.67), and can stand apart on it: counted from CH₄ and H₂, it puts a C atom 0.67 eV higher, against at most 0.13 on the pure metals without spin.", "method": "Plane-wave PAW DFT in our DFT code. rev-vdW-DF2 made the structures and vibrations, from starts that learned potentials proposed, and r²SCAN+rVV10, optB88-vdW and RPBE are single points on those structures. optB88-vdW is close kin to rev-vdW-DF2, so their agreement shows little, and RPBE has no dispersion, so it binds large fragments too weakly. A star marks what is adsorbed. Each fragment is alone in its cell on a clean face, where a film that grows is crowded and rough. Energies are electronic, with no zero-point energy unless they say so. The slab is Co100, with its lowest 50 atoms held, in a cell of 1.33 nm² by 25 Å, with a dipole correction. Its k-mesh is 2×2 shifted for structures and 2×2 shifted for energies, which are extrapolated from a Gaussian smearing of 0.2 eV. Each energy had a search for lower electronic states. rev-vdW-DF2's also tested for a magnet, and the other methods have spin only where it found one. Wavenumbers are with the slab held still, so by the reduced mass the stretch of a bond to one of its atoms is too low, by up to about half where that atom is much the lighter. Reactants and products are each at their lowest found, and apart, from runs that aren't among those timed here. For a metal complex that any cycle doses, a whole silane, H2, O2, O3 and N2O, that is only among the forms in which it lands from the gas. Free molecules and solids were relaxed in rev-vdW-DF2 too, in cells and meshes of their own, and each method has one cutoff for them and the slab. Atoms count as bonded within 1.22 times the sum of their covalent radii plus 0.1 Å, and hollows of different stacking aren't told apart.", "search": "The learned potential PET-MAD began 32 scans, and refined the lowest, which it also tried at 24 other places. Another learned potential climbed from 32 copies of the lowest tops. DFT tried 1 of the lowest paths, and a lower one may exist. Moves between sites and conformers are taken to be faster than the step. One calculator jumped between all these structures, which is the likely cause of any warning on its trajectory's energy.", "known_errors": ["Against 15 barriers of small molecules on Ru, Rh, Ir and NiAl, derived from measurements (three are those of functionals that match molecular beams, one of them RPBE), the mean absolute error was 0.41 eV (46% of the mean size) in rev-vdW-DF2, 0.50 (55%) in r²SCAN+rVV10, 0.35 (39%) in optB88-vdW and 0.16 (18%) in RPBE. On average rev-vdW-DF2 put the 7 from the gas 0.56 eV (77%) too low, the 5 splittings on the surface 0.29 eV (31%) too low and the 3 recombinations 0.28 eV (22%) too high. In rev-vdW-DF2, 29 differences between them of over 0.2 eV (0.87 on average) were 58% off, and 86% had the right sign. So rev-vdW-DF2 missed our pass mark (0.2 eV and 25%, with differences under 50% off and 85% right in sign). RPBE met it. Trends between faces are barely tested. No measured case had a halogen, a precursor or a large ligand, or was on Mo or a silicide.", "In all 26 whole reactions that were checked against tabulated enthalpies (of metal halides, carbonyls and RuO₄), all four methods put the way from the gaseous precursor to the film too far uphill, by a mean 1.6 to 1.9 eV a molecule (47% to 57% of the mean size). Their spread doesn't show this error, and how it's shared among the steps is unknown.", "A random 162 steps were searched again on PET-MAD alone, about three times as hard and from another seed. In rev-vdW-DF2 its top was over 0.1 eV lower (about 14% of a typical barrier) in 24, and that much higher in 11. Only 10 of the lower ones were converged saddles that lead to the products, and those were at most 0.5 eV lower.", "As a test of the program alone, VASP made r²SCAN+rVV10 single points on the same structures for 1099 steps of smaller fragments without spin. Its barriers differed from our DFT code's by a mean 0.004 eV (0.6% of their mean size), and by at most 0.03."], "outcome": "On the lowest proposed path DFT couldn't converge this step's saddle, so the barrier is only an estimate, which may be too high or too low. The top is no stationary point: DFT relaxed it with its reacting coordinates held where PET-MAD's path was highest, and with springs on any other bond within the adsorbate that was about to part. Its distances from the slab were held too, as a first relaxation slid away from that point or was otherwise unsound. ", "reaction_energy_eV": {"rev-vdW-DF2": -1.31, "r²SCAN+rVV10": -1.42, "optB88-vdW": -1.29, "RPBE": -0.89, "range": "0.53 eV, 43% of their mean size (0.13 eV without RPBE)", "signs": "agree"}, "in_rev-vdW-DF2": {"apart": {"Co(EtCp)2*": "C to 1 Co (×2); C to 3 Co; H to 1 Co", "Co(EtCp)*": "Co to 3 Co", "(EtCp)*": "C to 1 Co (×4); C to 2 Co"}, "at_the_top": {"bonds_to_the_slab_Å": {"C25–Co(s)": [2.04], "C26–Co(s)": [1.94], "C28–Co(s)": [2.06, 2.13, 2.24], "C30–Co(s)": [2.0], "C32–Co(s)": [2.08]}, "own_bonds_Å": {"C2–C6": 1.52, "Co1–C9": 2.12, "C6–C9": 1.5, "Co1–C10": 2.07, "C9–C10": 1.44, "Co1–C12": 2.04, "C10–C12": 1.43, "Co1–C14": 2.03, "C12–C14": 1.43, "Co1–C16": 2.06, "C9–C16": 1.43, "C14–C16": 1.44, "C18–C22": 1.52, "C22–C25": 1.51, "C25–C26": 1.48, "Co1–C28": 1.97, "C26–C28": 1.51, "Co1–H29": 1.73, "C28–H29": 1.2, "Co1–C30": 2.0, "C28–C30": 1.55, "C25–C32": 1.45, "C30–C32": 1.48}, "bader_charge_e": -0.54, "bader_charges_e": {"Co1": 0.62, "C2": 0.01, "C6": 0.06, "C9": -0.08, "C10": -0.13, "C12": -0.11, "C14": -0.12, "C16": -0.11, "C18": 0.02, "C22": 0.06, "C25": -0.1, "C26": -0.16, "C28": -0.39, "C30": -0.28, "C32": -0.16}, "work_function_eV": {"clean": 5.22, "with_it": 4.08}, "d_band_centre_of_the_bonded_atoms_when_clean_eV": -1.39, "moment_of_the_cell_μB": {"clean": 165.6, "with_it": 164.32}, "largest_move_of_a_slab_atom_Å": 0.21, "wavenumbers_cm-1": "56i 39 49 57 65 76 89 96 98 108 157 163 193 223 243 273 278 326 333 368 382 385 426 440 485 539 558 567 596 612 623 661 693 741 746 750 766 779 782 797 804 806 838 857 862 885 945 967 968 990 1002 1025 1030 1037 1038 1045 1052 1097 1106 1173 1189 1194 1213 1216 1240 1240 1291 1317 1329 1342 1345 1349 1354 1378 1393 1408 1414 1417 1434 1440 1456 2022 2784 2864 2878 2883 2900 2906 2907 2958 2962 2987 3005 3026 3039 3112 3126 3137 3145"}}, "notes": ["Co(EtCp)2* is taken as it lands from the gas, with no full bond from its Co to the slab. A form with one may be much lower, and may be the one in which it lands on another face.", "Whatever has over nine atoms other than H is in a wider cell than the rest. Each energy is taken against its own cell's clean slab.", "In RPBE the reactant lies above the free molecule at this structure, so that method's rates here mean little."], "doubts": ["Some of these results are doubtful; see the notes after them."], "notes_on_the_results": {"doubts": ["The top changes the cell's moment by -1.3 μB in rev-vdW-DF2, but by +1.1 in r²SCAN+rVV10, so their magnetic states may differ."]}, "run_times": ["a search for a fragment's poses with the learned potential PET-MAD (133 atoms): 1,648 s on 16 vCPUs (AMD EPYC).", "a search for a step's saddles with the learned potential PET-MAD (133 atoms): 4,065 s on 16 vCPUs (Intel Xeon).", "rev-vdW-DF2 search for a saddle and its ends in our DFT code, with the learned potential PET-MAD choosing the steps, 2 runs (133 atoms): 4,324 to 32,522 s each on 16 vCPUs (AMD EPYC).", "rev-vdW-DF2 relaxation of a slab in our DFT code (100 atoms): 225 s on 16 vCPUs (AMD EPYC).", "rev-vdW-DF2 single point on a slab in our DFT code, with a search for lower electronic states, 3 runs (100 to 133 atoms): 439 to 685 s each on 16 vCPUs (AMD EPYC, Intel Xeon).", "r²SCAN+rVV10 single point on a slab in our DFT code, with a search for lower electronic states, 2 runs (100 to 133 atoms): 787 to 836 s each on 16 vCPUs (AMD EPYC, Intel Xeon).", "optB88-vdW single point on a slab in our DFT code, with a search for lower electronic states, 2 runs (100 to 133 atoms): 289 to 438 s each on 16 vCPUs (AMD EPYC).", "RPBE single point on a slab in our DFT code, with a search for lower electronic states, 2 runs (100 to 133 atoms): 297 to 363 s each on 16 vCPUs (AMD EPYC).", "searches for saddles and their ends with a learned potential, and not DFT (133 atoms): 33 s on one shared H100.", "rev-vdW-DF2 relaxation of a held top in our DFT code, with the learned potential PET-MAD choosing the steps (133 atoms): 623 s on 16 vCPUs (Intel Xeon).", "rev-vdW-DF2 force constants of an adsorbate by finite differences in our DFT code, 6 runs (133 atoms): 1,889 to 4,372 s each on 16 vCPUs (AMD EPYC, Intel Xeon)."]}